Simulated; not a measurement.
{"formula": "Sr2ScF7", "space_group": "P2_1/c", "property": "effective masses", "method": {"name": "r²SCAN without spin–orbit coupling or phonons, as the bare bands' conductivity masses, averaged over each edge's carriers at 300 K", "program": "The DFT code and BoltzTraP2 26.3.1"}, "notes": ["A carrier's mass is the harmonic mean over directions.", "The distance to the next band is the least at one k-point, among the states within 0.1 eV of the edge.", "A density-of-states mass gives the effective density of states at 300 K, and can lie under the conductivity mass where a band isn't parabolic.", "Values are capped at 50 mₑ. A heavier mass is only rough, and the interpolation's noise can make it far too light.", "Coordinates of k are in the reciprocal axes of the conventional cell.", "The remaining notes are on the crystal's structure and ground state.", "The gap of a halide in r²SCAN is typically 25 to 35% too narrow, by our tests."], "caution": "Some of these results are doubtful; see the notes after them.", "structure": {"cell": {"a": 5.426, "b": 12.186, "c": 8.233, "beta": 90.52}, "sites": [["Sr", "4e", 0.2369, 0.0618, 0.3238], ["Sr", "4e", 0.2366, 0.7204, 0.4469], ["Sc", "4e", 0.2791, 0.1257, 0.7854], ["F", "4e", 0.0156, 0.2457, 0.3048], ["F", "4e", 0.0166, 0.1048, 0.5918], ["F", "4e", 0.2029, 0.5381, 0.2893], ["F", "4e", 0.2067, 0.138, 0.0275], ["F", "4e", 0.3808, 0.574, 0.6279], ["F", "4e", 0.4905, 0.2309, 0.2963], ["F", "4e", 0.4908, 0.1051, 0.5762]], "relaxed_in": "r²SCAN", "starting_structure": "a calculated one from the Materials Project"}, "values": {"electron_mass_mₑ": "over 50", "electron_masses_by_direction_mₑ": {"along a": 32, "along b": "over 50", "along c": "over 50"}, "electron_density_of_states_mass_mₑ": 29, "effective_density_of_conduction_states_at_300_K_per_cm3": 3.9e+21, "conduction_bottom_at": "zone-boundary point k = (0.5, 0, 0)", "distance_to_the_next_conduction_band_eV": 0.0, "hole_mass_mₑ": "over 50", "hole_masses_by_direction_mₑ": {"at 17° from the normal to the ab plane": "over 50", "at 17° from a": "over 50", "along b": "over 50"}, "hole_density_of_states_mass_mₑ": 30, "effective_density_of_valence_states_at_300_K_per_cm3": 4.1e+21, "valence_top_at": "Γ", "distance_to_the_next_valence_band_eV": 0.0}, "ground_state": {"method": "r²SCAN", "program": "dft", "energy_above_hull_meV_per_atom": 0, "magnetic_order": "none"}, "notes_on_the_results": {"notes": ["Electrons, whose edge lies at the zone-boundary point k = (0.5, 0, 0): 31.5 mₑ along a, 120 along b and 170 along c, with a harmonic mean of 66. Their density-of-states mass, with all bands and valleys, is 28.9 mₑ. At the edge's own wavevector, the next band lies 0.02 eV higher. Among the states within 0.1 eV of the edge, that vertical distance falls to zero.", "Holes, whose edge lies at Γ: 53 mₑ at 17° from the normal to the ab plane, 110 at 17° from a and 120 along b, with a harmonic mean of 82. Their density-of-states mass, with all bands and valleys, is 29.8 mₑ. At the edge's own wavevector, the next band lies 0.01 eV lower. Among the states within 0.1 eV of the edge, that vertical distance falls to zero."], "on_the_method": {"known_error": "We have no test on bands as narrow as its electrons' and holes', whose masses depend strongly on the functional, and whose real carriers often hop as small polarons."}}, "run_times": {"this_property": ["r²SCAN single point with band energies, 4 runs (40 atoms, 24 k-points): from 21 s (bands at 38 k-points) to 61 s (bands at 320 k-points) on 16 vCPUs (AMD EPYC), summing to 3.1 min.", "BoltzTraP2, band interpolation and Boltzmann transport (40 atoms, 26 bands, 108 irreducible k-points): 5 s on 4 vCPUs (Intel Xeon).", "Together these used 49 vCPU-minutes."]}}